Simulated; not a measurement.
{"formula": "Cu2ScTe3", "space_group": "C2/m", "property": "relaxed structure and formation energy", "method": {"name": "r²SCAN+rVV10", "program": "dft", "known_error": "On compounds with a large volume per atom in our tests, it missed measured formation enthalpies by 0.06 eV per atom and volumes by 1.7% on average. Its competing phases and elements may have used any of our builds. Put on one zero, their energies agreed within 0.13 meV per atom in nine of ten, but about one magnetic run in fifty ended in another state."}, "notes": ["A learned potential took the relaxation's first steps, and DFT finished it. No distortion of lower symmetry was looked for, except any that an order of spins or orbitals brings, so the crystal may be unstable against one.", "The values with spin–orbit coupling rest on a further run, with no atom moved. All the others leave it out.", "The hull is built from a list of measured and predicted phases of these elements, in the same method. Most of those were relaxed by a learned potential and then loosely by DFT, which in a few left the potential's cell as it was.", "In our tests the cohesive energies of 22 transition metals missed by 0.4 eV per atom on average, and a compound carries its elements' errors in proportion.", "The states at the Fermi level are averaged over about 0.1 eV.", "A label such as Cu1 counts that element's sites, in the structure's order.", "The formation energy is relative to fcc Cu, hcp Sc (ferromagnetic in r²SCAN+rVV10, unlike the real metal; the moments lower that metal by about 40 meV per Sc atom) and trigonal Te.", "Our list of phases has no other structure of this formula, so none was compared."], "values": {"formation_energy_eV_per_atom": -0.635, "energy_above_hull_meV_per_atom": 9, "cohesive_energy_eV_per_atom": 3.97, "band_gap_eV": 0.0, "states_at_fermi_level_per_eV_per_atom": 0.38, "unenhanced_sommerfeld_coefficient_mJ_per_K2_per_mol_of_atoms": 0.89, "density_g_per_cm3": 6.24, "volume_Å3_per_atom": 24.61, "magnetic_order": "none", "formation_energy_with_spin_orbit_eV_per_atom": -0.632, "band_gap_with_spin_orbit_eV": 0.0, "states_at_fermi_level_with_spin_orbit_per_eV_per_atom": 0.38, "dimensions_of_bonding": 3, "is_polar": false, "nearest_neighbours_Å": {"Cu–Te": 2.57, "Sc–Te": 2.85}, "neighbours": {"Cu1": "4 Te (1 at 2.57, 2 at 2.58 and 1 at 2.61 Å), 1 Cu at 2.69 Å and 2 Sc at 3.12 Å [CuTe₄ tetrahedron, angles 101 to 117°]", "Cu2": "4 Te (2 at 2.57 and 2 at 2.63 Å), 2 Cu at 2.69 Å and 1 Sc at 2.85 Å [CuTe₄ tetrahedron, angles 98 to 118°]", "Sc": "6 Te at 2.85 to 3.02 Å and 3 Cu (1 at 2.85 and 2 at 3.12 Å) [ScTe₆ octahedron, angles 80 to 101°]", "Te1": "2 Cu at 2.57 and 2.61 Å and 2 Sc at 2.85 Å", "Te2": "3 Cu (1 at 2.57 and 2 at 2.63 Å) and 3 Sc (1 at 3.00 and 2 at 3.02 Å)", "Te3": "3 Cu (1 at 2.57 and 2 at 2.58 Å) and 1 Sc at 2.86 Å"}, "shortest_distances_of_other_pairs_Å": {"Sc–Sc": 3.98}, "lowest_mixture_of_other_formulas": [{"formula": "Cu5Te4", "space_group": "Pmm2", "share_of_atoms": 0.469, "formation_energy_eV_per_atom": -0.076, "structure_is_from": "our own calculations"}, {"formula": "Sc2Te3", "space_group": "Fddd", "share_of_atoms": 0.417, "formation_energy_eV_per_atom": -1.442, "structure_is_from": "the Materials Project"}, {"formula": "Cu7Te4", "space_group": "P-3m1", "share_of_atoms": 0.115, "formation_energy_eV_per_atom": -0.071, "structure_is_from": "OQMD"}], "energy_above_that_mixture_meV_per_atom": 9}, "structure": {"cell": {"a": 20.52, "b": 3.982, "c": 7.3, "beta": 98.03}, "sites": [["Cu", "4i", 0.0461, 0, 0.1503], ["Cu", "4i", 0.2882, 0, 0.5788], ["Sc", "4i", 0.348, 0, 0.9561], ["Te", "4i", 0.0794, 0, 0.8232], ["Te", "4i", 0.251, 0, 0.2272], ["Te", "4i", 0.4147, 0, 0.6371]], "relaxed_in": "r²SCAN+rVV10", "before_relaxation": {"source": "a calculated one from the Alexandria database", "space_group": "C2/m", "cell": {"a": 20.729, "b": 4.01, "c": 7.405, "beta": 98.36}, "sites": [["Cu", "4i", 0.0466, 0, 0.1477], ["Cu", "4i", 0.288, 0, 0.5782], ["Sc", "4i", 0.3487, 0, 0.9547], ["Te", "4i", 0.0795, 0, 0.8225], ["Te", "4i", 0.2513, 0, 0.225], ["Te", "4i", 0.4147, 0, 0.6388]]}}, "notes_on_the_results": {"notes": ["Through its 4 Te, Cu1 shares edges with 1 Cu and 2 Sc, and corners with 4 Cu (Cu–Te–Cu 101 to 109°) and 2 Sc. Through its 4 Te, Cu2 shares a face with 1 Sc, edges with 2 Cu, and corners with 4 Cu (Cu–Te–Cu 98 to 109°) and 7 Sc. Through its 6 Te, Sc shares a face with 1 Cu, edges with 2 Cu and 4 Sc, and corners with 9 Cu.", "The relaxed crystal is itself among the listed phases, one from Alexandria.", "No lower state came from starting with parallel or opposed spins."]}, "run_times": {"relaxation_and_ground_state": ["The learned potential PET-MAD, first guess at the structure, which DFT may not use (12 atoms): 13 s on 4 vCPUs (Intel Xeon).", "r²SCAN+rVV10 single point, 11 runs: from 12 s (12 atoms, 120 k-points, light settings) to 1.9 min (24 atoms, 72 k-points, spin-polarised, light settings) on 4 vCPUs, summing to 10 min.", "r²SCAN+rVV10 single point (12 atoms, 135 k-points, spin-polarised, light settings): 14 s on 16 vCPUs (AMD EPYC).", "r²SCAN+rVV10 single point (24 atoms, 60 k-points, spin-polarised, light settings): 4 s on one H100 GPU.", "r²SCAN+rVV10 relaxation (12 atoms, 135 k-points, 6 steps): 55 s on 4 vCPUs (Intel Xeon 6975P-C).", "r²SCAN+rVV10 single point with band energies (12 atoms, 160 k-points, bands at 240 k-points): 26 s on 16 vCPUs (Intel Xeon).", "r²SCAN+rVV10 single point with density of states (12 atoms, 80 k-points, 640-point k-mesh for the density of states): 13 s on 16 vCPUs (AMD EPYC).", "r²SCAN+rVV10+SOC single point with density of states (12 atoms, 80 k-points, 640-point k-mesh for the density of states): 48 s on 16 vCPUs (AMD EPYC).", "Together these used 72 vCPU-minutes and 4 s of an H100."]}}